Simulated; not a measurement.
{"formula": "Cs6Cr2O7", "space_group": "P2_1/c", "property": "Bader charges", "method": {"name": "r²SCAN+U (U = 1 eV on Cr), with Bader's analysis of the density", "program": "our DFT code", "known_error": "In our tests on over 100 crystals, our DFT code's and VASP's mean charges of an element differed by 0.01 e in the median, and by about 0.3 e at most, in perchlorates, where our DFT code's match a calculation with all the electrons."}, "notes": ["A Bader charge is not an oxidation state: in a salt it's usually smaller, and in an alloy it also counts how the atoms share the space.", "Our own script averages the atoms' charges, and gives any maximum of the density on a bond between two like atoms of a non-metal or metalloid to those atoms.", "The remaining notes are on the crystal's structure and ground state.", "In our tests on oxides, the gap in r²SCAN with a U missed measured ones by 0.5 eV on average, and was about as often too wide as too narrow.", "r²SCAN+U can choose the wrong magnetic order, or give one to a crystal that really has none."], "values": {"mean_charges_e": {"Cs": 0.83, "Cr": 1.92, "O": -1.26}, "mean_basin_volumes_Å3": {"Cs": 34.3, "Cr": 8.4, "O": 17.9}}, "structure": {"cell": {"a": 7.238, "b": 9.807, "c": 12.167, "beta": 125.62}, "sites": [["Cs", "4e", 0.0993, 0.215, 0.2204], ["Cs", "4e", 0.2967, 0.5263, 0.0494], ["Cs", "4e", 0.4595, 0.145, 0.0846], ["Cr", "4e", 0.1719, 0.6331, 0.6274], ["O", "2a", 0, 0, 0], ["O", "4e", 0.0012, 0.7189, 0.0687], ["O", "4e", 0.2313, 0.5828, 0.7835], ["O", "4e", 0.4228, 0.6598, 0.6386]], "relaxed_in": "r²SCAN+U (U = 1 eV on Cr)", "starting_structure": "a calculated one from the Materials Project"}, "ground_state": {"method": "r²SCAN+U", "program": "our DFT code", "energy_above_hull_meV_per_atom": 0, "magnetic_order": "antiferromagnetic"}, "run_times": {"this_property": ["Our DFT code, r²SCAN+U single point with Bader charges (30 atoms, 54 k-points, spin-polarised): 1.9 min on 16 vCPUs (AMD EPYC)."]}}